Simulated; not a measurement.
{"formula": "Ba2LaNbO6", "space_group": "R-3", "property": "lattice thermal conductivity", "of": {"temperature_K": 600}, "method": {"name": "the phonons' Boltzmann equation by relaxation times, with three-phonon and isotope scattering, and wave-like tunnelling between branches, on forces from r²SCAN", "program": "The DFT code and phono3py 4.13, with our own scripts for the force constants", "known_error": "In our tests near 300 K, some in PBEsol, crystals that were too anharmonic for this method or had imaginary modes came out at 0.3 to 4 times the measured value."}, "notes": ["The crystal is taken as perfectly ordered, and any mixing of its elements on one kind of site, as in a solid solution, would usually lower the conductivity, and greatly if their masses differ widely.", "Wavevectors q are in the reciprocal axes of the conventional cell.", "The remaining notes are on the crystal's structure and ground state.", "In a wide-gap oxide of Ti, V, Nb, Ta, Mo or W, the gap in r²SCAN is typically 0 to 15% below the measured edge of absorption, by our tests."], "caution": "Some of these results are doubtful; see the notes after them.", "values": {"conductivity_W_per_m_K": null}, "structure": {"cell": {"a": 6.159, "c": 14.791}, "sites": [["Ba", "6c", 0, 0, 0.2526], ["La", "3a", 0, 0, 0], ["Nb", "3b", 0, 0, 0.5], ["O", "18f", 0.034, 0.456, 0.2446]], "relaxed_in": "r²SCAN", "starting_structure": "a guess, made by putting other elements into another crystal's structure, and relaxing or resizing it with learned potentials"}, "ground_state": {"method": "r²SCAN", "program": "dft", "energy_above_hull_meV_per_atom": 0, "magnetic_order": "none"}, "notes_on_the_results": {"notes": ["The conductivity isn't settled, since the fitted force constants give imaginary phonons, among them one of 14i cm⁻¹ at q = (1/6, −1/12, 1/4) (in the Brillouin zone of R-3), with 46% of its kinetic energy on O, 34% on Ba and 15% on La, so the crystal may be unstable at 0 K in this method, though the error from the fit or the k-points can be as large in a soft mode.", "With the imaginary modes simply left out, phono3py gives 0.91 W/(m K) at 600 K, as a mean over directions, with principal values from 0.86 to 0.94. That is by relaxation times and tunnelling, and without four-phonon scattering. It may be far off, and counts as no value. In our test in DFT, five real crystals with modes of up to 110i cm⁻¹ came out at 0.3 to 1.9 times their measured conductivities.", "A separate calculation of its harmonic spectrum, by frozen waves, found no imaginary mode at its own wavevectors."]}, "run_times": {"this_property": ["Drawing of randomly displaced supercells: 2 s on 4 vCPUs (AMD EPYC).", "r²SCAN single point, 124 runs: from 8 s (30 atoms, 4 k-points) to 22 s (40 atoms, 2×2×2 k-mesh) on 4 vCPUs, summing to 30 min.", "r²SCAN single point, 22 runs (50 atoms): from 6 s (9 k-points) to 29 s (2×2×2 k-mesh) on 16 vCPUs, summing to 4.3 min.", "r²SCAN DFPT permittivity and Born charges with their ground state (10 atoms, 4×4×4 k-mesh, further k-points of its own for the field's response): 9 s on 16 vCPUs (AMD EPYC).", "phono3py, harmonic phonons, after a fit of force constants to given forces (10 atoms, 1,215 q-points): 42 s on 16 vCPUs (Intel Xeon).", "phono3py, phonon Boltzmann transport by relaxation times with three-phonon scattering, after a fit of force constants to given forces (10 atoms, 1,215 q-points): 3.0 min on 16 vCPUs (Intel Xeon).", "Together these used 4.2 vCPU-hours."]}}